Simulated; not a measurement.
{"series": "Guests put into the same voids of amorphous Ta₂N, in which only the guest changes", "guest": "Sn", "host": "amorphous Ta₂N", "what": "One extra Sn atom, put in turn into each cell's roomiest void and the roomiest that lies 4.5 Å or more from that, and the lowest way that was found out of the place in which it comes to rest. That can be the site of a host atom, which it has pushed away. These are single hops, often uphill or with neighbours moving too, and not a path across the film.", "method": "Plane-wave PAW DFT in our DFT code, in neutral cells at the host's own lattice, with a Gaussian smearing of 0.1 eV and no vibrational terms. r²SCAN relaxed the atoms to about 0.025 eV/Å, and ran climbing-image elastic bands to 0.06, at the one k-point (¼, ¼, ¼) and without the program's default test that a top has only one unstable direction. Its energies are single points with a search for lower electronic states, on a shifted 2×2×2 mesh, with a smooth cutoff centred on 510 eV, and are extrapolated to no smearing. PBEsol and RPBE have the same structures, scaled to the host's volume in that functional, with no relaxation or search of their own, so a very low barrier can come out negative. They start from r²SCAN's state, or for a foreign guest from V to Ni afresh, with a moment on it.", "search": "The learned potential PET-MAD-S 1.6 let the guest fall, up to six times, to any lower state that it found within 2 Å or behind a barrier under 0.3 eV. It then pulled it in up to 16 directions until it rested in a well 2 Å or more away, and relaxed up to six of those paths. r²SCAN ran up to four of the lowest. From r²SCAN's start, another learned potential then made bands to up to 32 points around the guest, and r²SCAN ran up to three of the lowest. Where r²SCAN met a lower start, both searches proposed again from there, for up to six rounds in all. r²SCAN's lowest band from the last start that moves the guest 1.8 Å or more is given, with any that ends in a well preferred. In 2 of the voids a like guest's result pointed to a much lower path or site, so its path, or its whole structure with this guest in its place, was tried too, with more rounds from any lower start. ", "definitions": "The solution energy is the cell's with the guest, less the host's and that of an atom of the guest's element. Where the host relaxed to a lower state once the guest was taken out, that state is the reference (host_settled_by_eV). The barrier is the path's top over its start, and the top over the element is the sum of those two. Any settling of the glass along the path counts in its top and end. Where the guest's resting place includes the chief moves of a still lower state, which the same cell reached once a guest was taken out in another run, that one is the reference (host_settled_in_another_run_by_eV). An element's reference is its crystal, relaxed in each functional: white (β) Sn. A rate is (kT/h) exp(−barrier/kT), with that prefactor assumed, for a guest that is already at the start. It ignores the hop back, and so is no rate of diffusion. Neighbours lie within 0.45 Å of the sum of the two covalent radii. Charges and volumes are Bader's, and are null where the program warned of unstable basins at or beside the guest, and for Be, whose charges proved erratic. Moments are Hirshfeld's, and in a host that is otherwise no magnet a small one on the cell alone may be an artefact. atoms_near lists those within 3.6 Å of the guest, by their x, y and z from it in Å. band is at the one k-point, and gives each image's distance of the guest from its start in Å, and its energy in eV. Of the other bands, an unfinished one was usually stopped as too high, so its top is no saddle, and one to no well ends under 0.05 eV below its top. band's_warnings are the program's own codes. estimated_change_at_a_relaxed_volume_eV comes from the pressures and the bulk modulus, and isn't included in any value.", "lab_check": "This missed its check. It rests on three loose measurements of Cu's activation energy, with a mark of 25% on average. The last probably includes the energy of solution, and our mean top over the element is 58% under it. We found no value that we could use for amorphous Ta–N, Ta–Si–N, Ti–Si–N, W–N or a carbide. In 32 scored cases in metallic glasses the same barrier was on average 53% off, and too low in all. So these single hops' barriers and rates shouldn't be taken for those of long-range diffusion. No solution energy was checked.", "known_errors": "Sites differ, so in nitrides and carbides a case's mean solution energy has a standard error of about 0.24 eV (34% of its typical size), and its mean barrier one of 0.23 eV (18%). In other hosts those are 0.16 eV (26%) and 0.18 eV (16%). A missed path leaves a barrier too high, and a missed site leaves a solution energy too high and usually its barrier too low. A settling of the glass that no run exposed counts as binding, and leaves a solution energy too low. The later rounds of the search lowered the first round's top by over 0.1 eV in 161 of 791 voids. In 5% of hops the motion across the top is chiefly the host's, so the barrier of the guest's own step may differ. In 15 cases, a search twice as hard from another seed moved 90 solution energies by a mean of 0.24 eV (31% of their mean size): 22 down and 14 up by over 0.1 eV, and at worst by 2.0. It moved 88 barriers by a mean of 0.29 eV (22% of their mean size): 22 down and 24 up by over 0.1 eV, and at worst by 2.5. It moved those 15 cases' mean barriers by a mean of 0.16 eV (12% of their mean size). Going from the one k-point to the mesh moved 1309 barriers of voids and vacancies by a mean of 0.05 eV (5% of their mean size), and a 3×3×3 mesh then moved 16 voids' barriers by a mean of 0.02 eV (1% of their mean size). VASP's r²SCAN, on the same structures, differed from 23 barriers by a mean of 0.005 eV (0.5% of their mean size). The test of a top's order left 13 voids' barriers unchanged, 12 of them in metallic glasses. Three more, in trial cells of nitrides, gave no comparison, as the repeat found a lower start. No larger cell was tried.", "the_host": {"cells": "3 periodic cells with no surface, chosen from four or five for a low energy and no strong Bragg peak, though so small a cell can be partly ordered or demixed. Learned potentials quenched them from the melt (NEP89, under 1 GPa, at about 600 K/ps; PET-MAD-S 1.6 at about 3000 K/ps), with springs to keep hot anions from pairing. The learned PET-MAD-S 1.6 annealed each briefly and kept whichever of 460 or more local disturbances, swaps of unlike atoms among them, lowered it, and r²SCAN relaxed it to about zero stress. Such a glass can still settle further, and a deposited film can be more porous, less pure or crystalline.", "atoms_in_a_cell": {"N": 36, "Ta": 72}, "in_r²SCAN_without_spin": {"density_g_cm3": 14.87, "one_cell's_rough_bulk_modulus_GPa": 240, "states_at_the_Fermi_level_per_eV_and_atom": 0.42, "mean_Bader_charges_e": {"N": -1.76, "Ta": 0.88}}}, "over_the_voids": {"solution_energy_eV": {"count": 6, "mean": {"PBEsol": 0.26, "RPBE": 0.65}, "r²SCAN's_standard_error": 0.49, "methods'_agreement_beyond_0.05_eV": {"on_each_member's_sign": {"agree": 6, "disagree": 0}, "on_each_pair's_order": {"agree": 15, "disagree": 0}}}, "barrier_eV": {"count": 6, "mean": {"r²SCAN": 2.08, "PBEsol": 2.2, "RPBE": 1.95}, "r²SCAN's_range": [1.32], "methods'_agreement_beyond_0.05_eV": {"on_each_member's_sign": {"agree": 6, "disagree": 0}, "on_each_pair's_order": {"agree": 13, "disagree": 1, "too_close_to_tell": 1}}}, "top_over_the_element_eV": {"count": 6, "mean": {"r²SCAN": 2.65, "PBEsol": 2.46, "RPBE": 2.6}, "methods'_agreement_beyond_0.05_eV": {"on_each_member's_sign": {"agree": 6, "disagree": 0}, "on_each_pair's_order": {"agree": 15, "disagree": 0}}}}, "voids": [{"cell": 1, "solution_energy_eV": {"r²SCAN": 0.36, "PBEsol": 0.29, "RPBE": 0.42}, "barrier_eV": {"PBEsol": 4.3, "RPBE": 3.88}, "top_over_the_element_eV": {"PBEsol": 4.59, "RPBE": 4.29}, "end_over_start_eV": {"PBEsol": 0.41}, "log10_of_the_hop's_rate_per_s": {"100 °C": {"r²SCAN": -44.3, "PBEsol": -45.1, "RPBE": -39.5, "spread": 5.6}, "400 °C": {"r²SCAN": -18.6, "PBEsol": -19.0, "RPBE": -15.9, "spread": 3.1}}, "host_settled_in_another_run_by_eV": {"r²SCAN": 0.23}, "in_r²SCAN": {"start's_distance_from_the_void_Å": 1.2, "at_the_start": {"neighbours": {"Ta": {"count": 10, "shortest_Å": 2.68, "mean_Å": 3.06}}, "charge_e": -0.65, "volume_Å³": 23.4, "moment_μB": 0.0}, "host_atoms_displaced_over_1_Å_at_the_start": {"N": 4}, "rise_in_the_cell's_pressure_on_insertion_GPa": 2.98, "estimated_change_at_a_relaxed_volume_eV": {"solution_energy": -0.11, "barrier": -0.29}, "at_the_top": {"neighbours": {"Ta": {"count": 8, "shortest_Å": 2.61, "mean_Å": 2.89}}, "charge_e": -0.85, "volume_Å³": 22.9, "moment_μB": 0.0}, "moving_most_across_the_top": "Ta, 2.6 Å from the guest", "at_the_end": {"neighbours": {"Ta": {"count": 10, "shortest_Å": 2.62, "mean_Å": 2.94}}, "charge_e": -0.86, "volume_Å³": 21.6, "moment_μB": 0.0}, "jump_Å": 2.49, "neighbours_left_behind": 4, "other_atoms_that_moved_over_1_Å": ["Ta 2.7", "N 1.0"], "band": [[0.0, 0.0], [0.5, 0.28], [1.2, 1.03], [2.0, 3.05], [2.1, 4.09], [1.8, 4.29], [1.2, 2.96], [1.4], [2.1, 0.6], [2.2, 0.45], [2.5, 0.43]], "band's_warnings": ["neb_end_point"], "other_bands'_tops_eV": ["4.35", "5.22 (unfinished)"], "proposed_paths_that_gave_no_band": 1, "moved_with_spin": false, "rise_in_the_cell's_pressure_from_start_to_top_GPa": 2.11}}, {"cell": 1, "doubts": ["Some of these results are doubtful; see the notes after them."], "solution_energy_eV": {"r²SCAN": 0.72, "PBEsol": 0.54}, "barrier_eV": {"r²SCAN": 1.41, "PBEsol": 1.44, "RPBE": 1.36}, "top_over_the_element_eV": {"r²SCAN": 2.13, "PBEsol": 1.98, "RPBE": 2.21}, "end_over_start_eV": {"r²SCAN": 0.26, "PBEsol": 0.28, "RPBE": 0.32}, "log10_of_the_hop's_rate_per_s": {"100 °C": {"r²SCAN": -6.1, "PBEsol": -6.6, "RPBE": -5.5, "spread": 1.1}, "400 °C": {"r²SCAN": 2.6, "PBEsol": 2.4, "RPBE": 3.0, "spread": 0.6}}, "in_r²SCAN": {"start's_distance_from_the_void_Å": 0.5, "at_the_start": {"neighbours": {"Ta": {"count": 9, "shortest_Å": 2.66, "mean_Å": 2.91}}, "charge_e": -0.71, "volume_Å³": 21.1, "moment_μB": 0.0}, "host_atoms_displaced_over_1_Å_at_the_start": {"N": 1}, "rise_in_the_cell's_pressure_on_insertion_GPa": 2.45, "estimated_change_at_a_relaxed_volume_eV": {"solution_energy": -0.12, "barrier": -0.04}, "at_the_top": {"neighbours": {"Ta": {"count": 8, "shortest_Å": 2.63, "mean_Å": 2.84}}, "charge_e": -0.84, "volume_Å³": 22.1, "moment_μB": 0.0}, "moving_most_across_the_top": "N, 3.4 Å from the guest", "at_the_end": {"neighbours": {"Ta": {"count": 9, "shortest_Å": 2.65, "mean_Å": 2.87}}, "charge_e": -0.87, "volume_Å³": 21.9, "moment_μB": 0.0}, "jump_Å": 2.1, "neighbours_left_behind": 4, "other_atoms_that_moved_over_1_Å": ["N 2.2", "N 1.1"], "band": [[0.0, 0.0], [0.1, 0.36], [0.1, 1.43], [0.2, 1.13], [0.2, 0.58], [0.2, 0.39], [0.2, 0.47], [0.5, 0.53], [1.0, 0.66], [1.7, 0.35], [2.1, 0.11]], "other_bands'_tops_eV": ["1.43", "1.90 (unfinished)", "2.63 (unfinished)", "3.70 (unfinished)", "4.85 (unfinished)"], "moved_with_spin": false, "rise_in_the_cell's_pressure_from_start_to_top_GPa": 0.35}, "notes_on_the_results": {"doubts": ["The motion across the top is chiefly that of other atoms, so the barrier of the hopping atom's own step may differ."]}}, {"cell": 2, "barrier_eV": {"RPBE": 1.43}, "end_over_start_eV": {"r²SCAN": 1.16, "PBEsol": 1.12, "RPBE": 0.99}, "log10_of_the_hop's_rate_per_s": {"100 °C": {"r²SCAN": -9.1, "PBEsol": -9.2, "RPBE": -6.4, "spread": 2.8}, "400 °C": {"r²SCAN": 0.9, "PBEsol": 0.9, "RPBE": 2.5, "spread": 1.6}}, "in_r²SCAN": {"start's_distance_from_the_void_Å": 1.4, "at_the_start": {"neighbours": {"Ta": {"count": 10, "shortest_Å": 2.66, "mean_Å": 2.94}}, "charge_e": -0.74, "volume_Å³": 21.0, "moment_μB": 0.0}, "host_atoms_displaced_over_1_Å_at_the_start": {"Ta": 1}, "rise_in_the_cell's_pressure_on_insertion_GPa": 3.64, "estimated_change_at_a_relaxed_volume_eV": {"solution_energy": -0.26, "barrier": -0.15}, "at_the_top": {"neighbours": {"Ta": {"count": 10, "shortest_Å": 2.68, "mean_Å": 2.94}}, "charge_e": -0.89, "volume_Å³": 21.5, "moment_μB": 0.0}, "moving_most_across_the_top": "the guest", "at_the_end": {"neighbours": {"Ta": {"count": 11, "shortest_Å": 2.51, "mean_Å": 2.95}}, "charge_e": -0.62, "volume_Å³": 19.1, "moment_μB": 0.0}, "jump_Å": 2.48, "neighbours_left_behind": 3, "other_atoms_that_moved_over_1_Å": ["Ta 1.4", "N 1.2", "Ta 1.2", "N 1.1", "Ta 1.1"], "band": [[0.0, 0.0], [0.2, 0.15], [0.2, 0.72], [0.1, 0.84], [0.7, 1.28], [1.3], [1.7, 1.02], [2.0, 0.96], [2.1, 0.99], [2.2, 0.74], [2.5, 1.18]], "band's_warnings": ["neb_end_point"], "other_bands'_tops_eV": ["1.76 (unfinished)", "2.60 (unfinished)", "2.66 (unfinished)"], "moved_with_spin": false, "rise_in_the_cell's_pressure_from_start_to_top_GPa": 0.94}}, {"cell": 2, "took_the_site_of_a_host_atom": "N", "solution_energy_eV": {"r²SCAN": 1.47, "PBEsol": 0.98, "RPBE": 1.3}, "barrier_eV": {"r²SCAN": 1.32, "PBEsol": 1.47, "RPBE": 1.3}, "top_over_the_element_eV": {"r²SCAN": 2.79, "PBEsol": 2.45, "RPBE": 2.6}, "end_over_start_eV": {"r²SCAN": 0.46, "PBEsol": 0.81, "RPBE": 0.76}, "log10_of_the_hop's_rate_per_s": {"100 °C": {"r²SCAN": -4.9, "PBEsol": -6.9, "RPBE": -4.7, "spread": 2.2}, "400 °C": {"r²SCAN": 3.3, "PBEsol": 2.2, "RPBE": 3.4, "spread": 1.2}}, "in_r²SCAN": {"start's_distance_from_the_void_Å": 1.5, "at_the_start": {"neighbours": {"Ta": {"count": 8, "shortest_Å": 2.73, "mean_Å": 2.95}}, "charge_e": -0.45, "volume_Å³": 21.2, "moment_μB": 0.0, "atoms_near": "Ta -0.43 0.31 -2.67; Ta 0.85 -0.45 2.63; Ta -1.43 -2.07 1.26; Ta 2.81 -0.30 -0.03; Ta 1.69 2.04 -1.07; N -0.34 -2.75 -0.75; N -2.45 1.51 -0.50; N -1.34 -0.33 2.57; Ta -1.15 2.73 0.53; N 2.53 1.61 0.76; N -0.12 2.26 -2.17; N 2.18 -1.71 -1.49; N -2.99 -1.15 0.13; Ta -2.83 0.62 1.39; Ta -2.10 -2.08 -1.61; Ta 1.57 -3.21 -0.15"}, "host_atoms_displaced_over_1_Å_at_the_start": {"N": 2}, "rise_in_the_cell's_pressure_on_insertion_GPa": 3.72, "estimated_change_at_a_relaxed_volume_eV": {"solution_energy": -0.27, "barrier": -0.09}, "at_the_top": {"neighbours": {"Ta": {"count": 8, "shortest_Å": 2.64, "mean_Å": 2.93}}, "charge_e": -0.67, "volume_Å³": 22.4, "moment_μB": 0.0}, "moving_most_across_the_top": "N, 3.2 Å from the guest", "at_the_end": {"neighbours": {"Ta": {"count": 8, "shortest_Å": 2.62, "mean_Å": 2.83}}, "charge_e": -0.78, "volume_Å³": 22.7, "moment_μB": 0.0}, "jump_Å": 2.29, "neighbours_left_behind": 3, "other_atoms_that_moved_over_1_Å": ["N 2.2", "N 1.5", "Ta 1.1"], "band": [[0.0, 0.0], [0.1, 0.53], [0.1, 0.24], [0.1, 0.22], [0.3, 0.44], [0.5], [0.6, 0.73], [0.9, 0.21], [1.6, 0.49], [2.2, 0.58], [2.3, 0.46]], "band's_warnings": ["neb_end_point"], "moved_with_spin": false, "rise_in_the_cell's_pressure_from_start_to_top_GPa": 0.55}}, {"cell": 3, "solution_energy_eV": {"r²SCAN": -0.37, "PBEsol": -0.7, "RPBE": -0.28}, "barrier_eV": {"r²SCAN": 2.0, "PBEsol": 2.06, "RPBE": 1.92}, "top_over_the_element_eV": {"PBEsol": 1.36, "RPBE": 1.65}, "end_over_start_eV": {"r²SCAN": 1.11, "PBEsol": 1.07, "RPBE": 1.11}, "log10_of_the_hop's_rate_per_s": {"100 °C": {"r²SCAN": -14.1, "PBEsol": -14.9, "RPBE": -13.1, "spread": 1.8}, "400 °C": {"r²SCAN": -1.8, "PBEsol": -2.3, "RPBE": -1.2, "spread": 1.1}}, "host_settled_in_another_run_by_eV": {"r²SCAN": 1.31}, "in_r²SCAN": {"start's_distance_from_the_void_Å": 1.8, "at_the_start": {"neighbours": {"N": {"count": 1, "shortest_Å": 2.32, "mean_Å": 2.32}, "Ta": {"count": 7, "shortest_Å": 2.68, "mean_Å": 2.87}}, "charge_e": -0.28, "volume_Å³": 21.6, "moment_μB": 0.0, "atoms_near": "N -0.04 1.66 -1.62; Ta 0.31 2.66 0.17; Ta -1.98 -1.77 0.68; Ta 0.64 -1.99 -1.85; Ta 1.70 -2.05 1.00; Ta 1.97 0.49 2.03; Ta -1.20 1.00 2.52; N -3.06 -0.44 -0.43; N 3.09 -0.55 0.29; Ta -0.29 0.36 -3.18; N -0.21 -2.81 1.66; N -1.29 -2.81 -1.16"}, "host_atoms_displaced_over_1_Å_at_the_start": {"N": 2, "Ta": 2}, "rise_in_the_cell's_pressure_on_insertion_GPa": 2.12, "estimated_change_at_a_relaxed_volume_eV": {"solution_energy": -0.14, "barrier": -0.03}, "at_the_top": {"neighbours": {"N": {"count": 2, "shortest_Å": 2.21, "mean_Å": 2.36}, "Ta": {"count": 9, "shortest_Å": 2.67, "mean_Å": 2.99}}, "charge_e": -0.15, "volume_Å³": 21.0, "moment_μB": 0.0}, "moving_most_across_the_top": "N, 2.5 Å from the guest", "at_the_end": {"neighbours": {"N": {"count": 1, "shortest_Å": 2.4, "mean_Å": 2.4}, "Ta": {"count": 8, "shortest_Å": 2.7, "mean_Å": 2.92}}, "charge_e": -0.42, "volume_Å³": 21.9, "moment_μB": 0.0}, "jump_Å": 2.02, "neighbours_left_behind": 3, "other_atoms_that_moved_over_1_Å": ["N 1.5"], "band": [[0.0, 0.0], [0.0, -0.02], [0.6, 0.64], [1.2, 1.13], [1.4, 1.83], [1.5, 1.98], [1.6, 1.8], [1.8, 1.26], [1.9, 1.11], [2.0, 1.06]], "band's_warnings": ["neb_end_point"], "other_bands'_tops_eV": ["3.00", "3.00", "6.28 (unfinished)"], "moved_with_spin": false, "rise_in_the_cell's_pressure_from_start_to_top_GPa": 0.27}}, {"cell": 3, "solution_energy_eV": {"PBEsol": -1.82, "RPBE": -0.77}, "barrier_eV": {"r²SCAN": 1.87, "PBEsol": 2.31, "RPBE": 1.82}, "top_over_the_element_eV": {"PBEsol": 0.49, "RPBE": 1.05}, "end_over_start_eV": {"r²SCAN": -0.35, "PBEsol": -0.12, "RPBE": -0.24}, "log10_of_the_hop's_rate_per_s": {"100 °C": {"r²SCAN": -12.4, "PBEsol": -18.3, "RPBE": -11.6, "spread": 6.7}, "400 °C": {"r²SCAN": -0.9, "PBEsol": -4.1, "RPBE": -0.5, "spread": 3.6}}, "host_settled_in_another_run_by_eV": {"r²SCAN": 0.78}, "in_r²SCAN": {"start's_distance_from_the_void_Å": 1.5, "at_the_start": {"neighbours": {"Ta": {"count": 8, "shortest_Å": 2.69, "mean_Å": 2.92}}, "charge_e": -0.67, "volume_Å³": 23.1, "moment_μB": 0.0}, "host_atoms_displaced_over_1_Å_at_the_start": {"N": 5, "Ta": 3}, "rise_in_the_cell's_pressure_on_insertion_GPa": 0.19, "estimated_change_at_a_relaxed_volume_eV": {"solution_energy": -0.01, "barrier": -0.14}, "at_the_top": {"neighbours": {"Ta": {"count": 8, "shortest_Å": 2.6, "mean_Å": 2.91}}, "charge_e": -0.88, "volume_Å³": 24.5, "moment_μB": 0.0}, "moving_most_across_the_top": "Ta, 2.6 Å from the guest", "at_the_end": {"neighbours": {"Ta": {"count": 10, "shortest_Å": 2.81, "mean_Å": 3.13}}, "charge_e": -0.58, "volume_Å³": 24.6, "moment_μB": 0.0}, "jump_Å": 2.65, "neighbours_left_behind": 5, "other_atoms_that_moved_over_1_Å": ["Ta 2.2", "N 1.7", "N 1.3"], "band": [[0.0, 0.0], [0.0, 1.27], [0.0, 0.72], [0.0, 0.91], [0.3, 1.08], [1.0, 1.78], [1.6, 1.4], [2.3, 0.24], [2.5, -0.28], [2.6, -0.03], [2.6, -0.45]], "other_bands'_tops_eV": ["1.98 (unfinished)", "2.34 (unfinished)"], "moved_with_spin": false, "rise_in_the_cell's_pressure_from_start_to_top_GPa": 1.82}}], "run_times": ["a search for paths on the learned potential PET-MAD-S 1.6 (109 atoms): 6,943 s on 16 vCPUs (AMD EPYC).", "r²SCAN relaxations and elastic bands in our DFT code, for a guest in a void, 15 runs (109 atoms): 19 to 92 s each on one H200.", "searches for saddles and their ends with a learned potential, and not DFT, 10 runs (109 atoms): 14 to 123 s each on one shared H100.", "a search for paths on the learned potential PET-MAD-S 1.6, 4 runs (109 atoms): 901 to 3,174 s each on 4 vCPUs (AMD EPYC).", "searches for lower electronic states, and single points in r²SCAN, PBEsol and RPBE, in our DFT code, 7 runs (108 to 109 atoms): 46 to 137 s each on one H200.", "r²SCAN relaxations and elastic bands in our DFT code, for a guest in a void, 5 runs (109 atoms): 40 to 71 s each on one H100.", "searches for lower electronic states, and single points in r²SCAN, PBEsol and RPBE, in our DFT code, 4 runs (108 to 109 atoms): 56 to 157 s each on one H100.", "r²SCAN relaxation of an element's crystal in our DFT code (2 atoms): 33 s on 8 vCPUs (AMD EPYC).", "PBEsol relaxation of an element's crystal in our DFT code (2 atoms): 26 s on 8 vCPUs (AMD EPYC).", "RPBE relaxation of an element's crystal in our DFT code (2 atoms): 28 s on 8 vCPUs (AMD EPYC)."]}